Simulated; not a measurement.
{"material": "amorphous Zr₇₈Si₂₂", "family": "amorphous metals", "design": {"base": "Zr", "second": "Si", "second_percent": 22, "third": null, "third_percent": 0, "fourth": null, "fourth_percent": 0}, "nominal_atomic_percent": {"Si": 22.0, "Zr": 78.0}, "method": "One cell of this glass, which learned potentials quenched from the melt and DFT then relaxed. One cell's values scatter about the glass's. So fast a quench leaves more disorder than a real glass has, and the composition may really crystallise or unmix. VASP then calculated the cells in r²SCAN at one k-point, without spin. A cell counts as relaxed if no force is over 0.15 eV/Å. For the moduli, our DFT code relaxed the atoms of this cell further, to a tolerance of 0.01 eV/Å, in r²SCAN at one k-point, at VASP's volume and with spin treated as in VASP. No atom moved by more than 0.05 Å. Our DFT code then relaxed the atoms again under each of six strains, at ±1%. A cell gives no moduli if an atom then moves by over 0.15 Å. One k-point is coarse for a metal, so a finer mesh could move the moduli either way. The moduli are Voigt's averages, an upper bound. Neighbours are counted within the mean of their solid-angle shells, and their means are over the atoms. The mean bond length is over all those pairs. The check against measurements used each kind of bond's median instead, and not this mean. The formation energy is from the elements' crystals and molecules, whose runs had their own cutoff and k-meshes, with no correction.", "check_against_measurements": {"summary": "Against measurements on amorphous metals, this method's mean error, and its root-mean-square error in a change, were: density 3% high and 9% (31 cases); Young's modulus 9% low and 17% (58 cases, and 2 with no value). Over amorphous materials of all sorts, they were 1% high and 2% for 50 bond lengths, and 1% high and 13% for 53 coordination numbers. No formation energy or thermal conductivity was compared. Magnetisations were compared almost only for alloys rich in Fe, Co and Ni. The spins start parallel, so a dilute alloy can keep a moment here and really be no ferromagnet, as Co₄₅Y₅₅ did, with 0.12 T. Moduli for which DFT relaxed the atoms under strain, as here, weren't compared with measurements. In those that were, a learned potential proposed how the atoms shift, which relaxes them less fully, and so gives stiffer values. So this record's method is probably further below measured moduli, on average, than that comparison shows.", "properties": {"density": {"bar": "missed, with an error in a change of 9%, against a bar of 5.5% and 80% for predicting no change", "least_change_taken_as_resolved": "10%"}, "Young's modulus": {"bar": "unchecked", "least_change_taken_as_resolved": "22%"}}}, "atoms_in_the_cell": {"Si": 22, "Zr": 78}, "density_g_per_cm3": 6.105, "youngs_modulus_gpa": 90.685, "mean_coordination": 12.12, "mean_bond_length_angstrom": 3.143, "formation_energy_ev_per_atom": -0.355, "bulk_modulus_gpa": 105.515, "shear_modulus_gpa": 33.42, "failures": [], "structure_from_the_learned_potential": {"cubic_cell_side_angstrom": 12.821, "positions_angstrom": {"Si": [[8.22, 4.318, 4.226], [3.712, 9.397, 4.48], [11.947, 12.135, 0.032], [6.656, 5.648, 1.11], [3.066, 1.622, 0.251], [6.024, 8.736, 10.723], [4.962, 3.487, 10.31], [4.389, 3.769, 6.166], [10.026, 7.567, 4.883], [0.422, 2.506, 8.97], [6.956, 11.008, 1.42], [10.453, 7.476, 0.171], [5.183, 10.697, 12.201], [3.408, 12.73, 9.363], [7.443, 0.151, 9.405], [1.704, 1.714, 4.525], [0.342, 5.677, 2.68], [1.913, 6.303, 7.104], [0.897, 11.394, 6.844], [1.098, 9.637, 11.129], [9.768, 12.293, 6.113], [9.853, 2.574, 12.331]], "Zr": [[9.744, 4.838, 6.584], [1.204, 7.391, 9.54], [2.623, 2.168, 10.538], [11.734, 0.286, 7.858], [10.755, 3.27, 9.89], [12.35, 0.118, 4.865], [8.737, 8.203, 10.87], [8.618, 5.461, 9.184], [5.576, 10.966, 9.23], [3.869, 11.547, 6.594], [2.728, 4.159, 8.277], [0.773, 7.144, 0.058], [0.482, 4.582, 10.899], [1.786, 4.122, 0.862], [11.398, 9.983, 5.737], [4.555, 1.282, 5.161], [7.067, 3.12, 6.265], [8.647, 12.217, 3.516], [2.863, 12.112, 3.816], [5.224, 1.656, 8.246], [7.623, 2.768, 10.553], [3.521, 2.604, 2.738], [0.928, 10.012, 4.022], [12.407, 5.255, 7.995], [11.413, 4.767, 0.701], [5.576, 4.703, 3.617], [3.211, 5.485, 11.144], [1.131, 0.365, 1.802], [5.826, 5.033, 8.168], [5.344, 0.665, 11.279], [2.532, 10.245, 9.009], [2.769, 11.834, 12.003], [11.315, 9.727, 11.516], [5.375, 3.306, 0.285], [10.566, 1.096, 1.701], [7.457, 6.624, 5.581], [12.772, 6.975, 5.325], [5.468, 9.139, 6.504], [4.135, 7.512, 8.767], [4.911, 0.068, 1.521], [9.549, 10.325, 0.792], [8.403, 9.266, 3.236], [7.805, 0.815, 0.451], [7.727, 11.065, 11.443], [6.848, 1.861, 3.313], [4.135, 6.533, 5.679], [11.646, 8.064, 2.591], [11.227, 6.637, 10.445], [0.481, 12.38, 10.232], [12.694, 2.869, 2.911], [7.049, 12.661, 6.468], [5.816, 11.147, 3.992], [8.605, 3.592, 1.711], [0.868, 10.072, 0.964], [12.704, 1.932, 12.193], [5.726, 7.769, 3.306], [8.805, 6.592, 2.396], [9.098, 1.72, 7.924], [1.992, 1.119, 7.229], [11.459, 11.232, 2.721], [10.097, 0.219, 10.887], [12.381, 2.914, 6.198], [1.975, 4.474, 4.802], [9.261, 10.99, 8.568], [4.055, 6.174, 1.128], [10.856, 4.952, 3.922], [9.744, 2.032, 4.828], [8.825, 5.29, 12.134], [8.314, 9.813, 5.951], [3.961, 9.878, 1.732], [10.271, 7.839, 7.685], [6.096, 6.035, 11.13], [1.941, 8.878, 6.56], [3.502, 8.512, 11.774], [2.269, 7.476, 3.096], [12.305, 9.849, 8.747], [7.242, 8.064, 8.359], [6.727, 8.408, 0.491]]}}, "structure_relaxed_by_dft": {"cubic_cell_side_angstrom": 12.813, "positions_angstrom": {"Si": [[8.21, 4.37, 4.191], [3.715, 9.293, 4.445], [11.914, 12.094, 0.112], [6.685, 5.616, 1.079], [3.015, 1.581, 0.29], [6.005, 8.697, 10.692], [4.946, 3.477, 10.296], [4.307, 3.604, 6.258], [10.053, 7.604, 4.862], [0.461, 2.586, 8.897], [6.901, 10.983, 1.39], [10.543, 7.506, 0.117], [5.154, 10.696, 12.208], [3.404, 12.781, 9.369], [7.486, 0.164, 9.459], [1.687, 1.711, 4.476], [0.31, 5.666, 2.666], [1.937, 6.283, 7.04], [1.001, 11.48, 6.788], [1.057, 9.601, 11.132], [9.801, 12.268, 6.076], [9.865, 2.561, 12.316]], "Zr": [[9.659, 4.788, 6.629], [1.251, 7.383, 9.485], [2.582, 2.187, 10.584], [11.729, 0.4, 7.81], [10.794, 3.262, 9.89], [12.35, 0.171, 4.854], [8.711, 8.147, 10.918], [8.608, 5.422, 9.232], [5.572, 10.994, 9.272], [4.002, 11.606, 6.764], [2.784, 4.262, 8.389], [0.768, 7.152, 0.05], [0.485, 4.608, 10.927], [1.832, 4.111, 0.904], [11.435, 9.992, 5.765], [4.698, 1.199, 5.048], [7.025, 3.032, 6.126], [8.462, 12.306, 3.549], [2.719, 11.974, 4.175], [5.276, 1.624, 8.25], [7.575, 2.777, 10.615], [3.541, 2.577, 2.736], [0.881, 9.906, 3.941], [12.408, 5.25, 7.933], [11.429, 4.763, 0.653], [5.494, 4.691, 3.6], [3.139, 5.486, 11.221], [1.118, 0.236, 1.898], [5.92, 4.946, 8.105], [5.321, 0.669, 11.324], [2.528, 10.271, 9.036], [2.745, 11.844, 11.981], [11.209, 9.828, 11.384], [5.351, 3.322, 0.281], [10.536, 1.082, 1.709], [7.485, 6.668, 5.504], [12.808, 7.005, 5.271], [5.494, 9.161, 6.455], [4.158, 7.517, 8.721], [4.765, 0.003, 1.615], [9.571, 10.36, 0.795], [8.41, 9.285, 3.251], [7.776, 0.8, 0.484], [7.721, 11.014, 11.445], [6.737, 1.981, 3.078], [4.235, 6.481, 5.743], [11.631, 8.087, 2.585], [11.223, 6.636, 10.371], [0.43, 12.368, 10.218], [12.657, 2.899, 2.864], [7.085, 12.559, 6.515], [5.77, 11.076, 3.958], [8.701, 3.622, 1.724], [0.733, 10.046, 0.951], [12.704, 1.876, 12.291], [5.759, 7.736, 3.287], [8.863, 6.665, 2.249], [9.016, 1.834, 7.934], [2.086, 1.214, 7.183], [11.275, 11.248, 2.846], [10.086, 0.221, 10.931], [12.359, 2.938, 6.142], [1.983, 4.453, 4.782], [9.381, 10.977, 8.612], [4.112, 6.19, 1.051], [10.834, 4.987, 4.006], [9.729, 2.045, 4.802], [8.903, 5.276, 12.077], [8.38, 9.768, 5.959], [3.866, 9.837, 1.745], [10.292, 7.858, 7.647], [6.044, 5.989, 11.112], [1.968, 8.904, 6.555], [3.501, 8.487, 11.75], [2.279, 7.417, 3.043], [12.367, 9.881, 8.683], [7.237, 8.023, 8.322], [6.68, 8.405, 0.488]]}}, "run_times": ["melt and quench on the learned potential PET-MAD-S 1.6, 6 runs (100 atoms): 4,523 to 4,773 s each on 4 vCPUs (Intel Xeon).", "tight r²SCAN relaxation in our DFT code, 6 runs (100 atoms): 21 to 57 s each on 16 vCPUs (AMD EPYC).", "r²SCAN relaxations in our DFT code at a strain of each sign, 29 runs (100 atoms): 41 to 96 s each on 16 vCPUs (AMD EPYC, Intel Xeon)."]}